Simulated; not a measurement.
{"formula": "Ho(CH3ON)2(HCO2)3", "space_group": "C2", "property": "shifts of the vibrations at Γ with pressure", "method": {"name": "harmonic modes at Γ, from force constants by perturbation theory in r²SCAN, in cells with 2% less and more volume, with the shape and atoms relaxed", "program": "Our DFT code, with our own scripts for the modes and their slopes", "known_error": "In our tests on 14 insulators without moments, half of 62 measured slopes, all under 10 cm⁻¹ per GPa, were met within 0.4, and nine in ten within 1.1."}, "notes": ["A Grüneisen parameter is −d ln ν/d ln V, and a slope is that times the frequency over the bulk modulus, both at zero pressure and 0 K.", "In our tests, two codes' Grüneisen parameters differed by up to 0.15 for lines above 170 cm⁻¹, and mostly by up to 0.4 for those from 90 to 150, and none under 90 was compared. For a line near 90 cm⁻¹ that pressure softens fast, they were −5.9 and −4.4.", "Polar modes are taken at their transverse frequencies.", "The cell's angles change too, so the axes' changes needn't add up to the volume's.", "Our tests of these vibrations against measurement had no crystal with a partly filled 4f shell in the core.", "The remaining notes are on the crystal's structure and ground state.", "Another structure of this formula may hold other molecules, as an isomer does, and then isn't a form of the same compound.", "Ho is calculated as trivalent, with its 4f electrons held in the core, so their moment and levels are left out. Its PAW file is pslibrary's, regenerated with an added f projector that was set by agreement with VASP.", "The gap in r²SCAN is usually too narrow, but the 4f levels that are left out, above all Pr's and Tb's, can really lie inside a wide gap, and make the real one narrower still."], "caution": "The crystal's structure or ground state is in some doubt; see the notes after the results.", "structure": {"cell": {"a": 11.24, "b": 7.048, "c": 6.506, "beta": 108.93}, "sites": [["N", "4c", 0.151, 0, 0.9692], ["H", "2a", 0, 0.6039, 0], ["H", "4c", 0.0113, 0.978, 0.681], ["H", "4c", 0.1249, 0.1371, 0.9736], ["H", "4c", 0.1872, 0.148, 0.3881], ["H", "4c", 0.2197, 0.941, 0.0965], ["Ho", "2b", 0, 0.5179, 0.5], ["C", "2a", 0, 0.449, 0], ["C", "4c", 0.0884, 0.9002, 0.7979], ["C", "4c", 0.2386, 0.2195, 0.5421], ["O", "4c", 0.004, 0.3652, 0.831], ["O", "4c", 0.1116, 0.7322, 0.7652], ["O", "4c", 0.1473, 0.6857, 0.3713], ["O", "4c", 0.1755, 0.3309, 0.619]], "relaxed_in": "r²SCAN", "starting_structure": "a measured one from the Crystallography Open Database"}, "values": {"highest_mode_slope_cm-1_per_GPa": 5.3, "highest_mode_gruneisen_parameter": 0.06, "least_gruneisen_parameter_of_modes_from_50_cm-1": null, "modes": [{"frequency_cm-1": 75, "symmetry": "B", "allowed_in": "Raman and infrared", "gruneisen_parameter": 1.0, "slope_cm-1_per_GPa": 2.0, "kinetic_energy_and_motion": "N 48%, C 18%"}, {"frequency_cm-1": 92, "symmetry": "A", "allowed_in": "Raman and infrared", "gruneisen_parameter": 0.7, "slope_cm-1_per_GPa": 1.8, "kinetic_energy_and_motion": "O 74%, C 20%"}, {"frequency_cm-1": 101, "symmetry": "B", "allowed_in": "Raman and infrared", "gruneisen_parameter": 0.4, "slope_cm-1_per_GPa": 1.1, "kinetic_energy_and_motion": "O 60%, N 16%"}, {"frequency_cm-1": 102, "symmetry": "A", "allowed_in": "Raman and infrared", "gruneisen_parameter": null, "slope_cm-1_per_GPa": null, "kinetic_energy_and_motion": "O 34%, C 29%, H 22%"}, {"frequency_cm-1": 116, "symmetry": "B", "allowed_in": "Raman and infrared", "gruneisen_parameter": 0.9, "slope_cm-1_per_GPa": 2.7, "kinetic_energy_and_motion": "O 45%, N 23%, H 16%; turns CH₃ON groups"}, {"frequency_cm-1": 118, "symmetry": "B", "allowed_in": "Raman and infrared", "gruneisen_parameter": 2.0, "slope_cm-1_per_GPa": 6.2, "kinetic_energy_and_motion": "O 44%, N 21%, C 18%; shifts CH₃ON groups"}, {"frequency_cm-1": 120, "symmetry": "A", "allowed_in": "Raman and infrared", "gruneisen_parameter": 1.2, "slope_cm-1_per_GPa": 3.8, "kinetic_energy_and_motion": "N 45%, O 23%, C 19%; shifts CH₃ON groups"}, {"frequency_cm-1": 126, "symmetry": "A", "allowed_in": "Raman and infrared", "gruneisen_parameter": null, "slope_cm-1_per_GPa": null, "kinetic_energy_and_motion": "C 32%, O 28%, H 21%"}, {"frequency_cm-1": 139, "symmetry": "B", "allowed_in": "Raman and infrared", "gruneisen_parameter": null, "slope_cm-1_per_GPa": null, "kinetic_energy_and_motion": "C 35%, O 30%, H 19%"}, {"frequency_cm-1": 142, "symmetry": "A", "allowed_in": "Raman and infrared", "gruneisen_parameter": 2.4, "slope_cm-1_per_GPa": 8.8, "kinetic_energy_and_motion": "N 36%, O 31%"}, {"frequency_cm-1": 150, "symmetry": "A", "allowed_in": "Raman and infrared", "gruneisen_parameter": 0.0, "slope_cm-1_per_GPa": -0.1, "kinetic_energy_and_motion": "O 75%; turns HCO₂ groups"}, {"frequency_cm-1": 155, "symmetry": "B", "allowed_in": "Raman and infrared", "gruneisen_parameter": 1.6, "slope_cm-1_per_GPa": 6.3, "kinetic_energy_and_motion": "C 45%, H 23%, O 22%"}, {"frequency_cm-1": 171, "symmetry": "B", "allowed_in": "Raman and infrared", "gruneisen_parameter": 0.83, "slope_cm-1_per_GPa": 3.7, "kinetic_energy_and_motion": "O 61%, Ho 17%"}, {"frequency_cm-1": 171, "symmetry": "A", "allowed_in": "Raman and infrared", "gruneisen_parameter": 1.26, "slope_cm-1_per_GPa": 5.6, "kinetic_energy_and_motion": "O 57%, C 19%"}, {"frequency_cm-1": 175, "symmetry": "B", "allowed_in": "Raman and infrared", "gruneisen_parameter": 2.2, "slope_cm-1_per_GPa": 10.1, "kinetic_energy_and_motion": "O 39%, C 21%, N 19%"}, {"frequency_cm-1": 183, "symmetry": "A", "allowed_in": "Raman and infrared", "gruneisen_parameter": 0.09, "slope_cm-1_per_GPa": 0.4, "kinetic_energy_and_motion": "O 48%, Ho 20%"}, {"frequency_cm-1": 188, "symmetry": "B", "allowed_in": "Raman and infrared", "gruneisen_parameter": 1.76, "slope_cm-1_per_GPa": 8.7, "kinetic_energy_and_motion": "O 42%, H 28%, C 22%"}, {"frequency_cm-1": 206, "symmetry": "B", "allowed_in": "Raman and infrared", "gruneisen_parameter": 0.83, "slope_cm-1_per_GPa": 4.5, "kinetic_energy_and_motion": "O 40%, C 30%, H 22%"}, {"frequency_cm-1": 210, "symmetry": "B", "allowed_in": "Raman and infrared", "gruneisen_parameter": 1.35, "slope_cm-1_per_GPa": 7.4, "kinetic_energy_and_motion": "O 56%"}, {"frequency_cm-1": 210, "symmetry": "A", "allowed_in": "Raman and infrared", "gruneisen_parameter": 0.6, "slope_cm-1_per_GPa": 3.3, "kinetic_energy_and_motion": "O 84%; turns HCO₂ groups"}, {"frequency_cm-1": 218, "symmetry": "A", "allowed_in": "Raman and infrared", "gruneisen_parameter": 0.97, "slope_cm-1_per_GPa": 5.5, "kinetic_energy_and_motion": "C 39%, H 32%, O 20%; turns CH₃ON groups"}, {"frequency_cm-1": 224, "symmetry": "B", "allowed_in": "Raman and infrared", "gruneisen_parameter": 0.95, "slope_cm-1_per_GPa": 5.5, "kinetic_energy_and_motion": "O 60%"}, {"frequency_cm-1": 241, "symmetry": "A", "allowed_in": "Raman and infrared", "gruneisen_parameter": 1.5, "slope_cm-1_per_GPa": 9.4, "kinetic_energy_and_motion": "O 55%, N 20%, C 16%"}, {"frequency_cm-1": 244, "symmetry": "B", "allowed_in": "Raman and infrared", "gruneisen_parameter": 1.28, "slope_cm-1_per_GPa": 8.1, "kinetic_energy_and_motion": "O 74%"}, {"frequency_cm-1": 253, "symmetry": "A", "allowed_in": "Raman and infrared", "gruneisen_parameter": 0.71, "slope_cm-1_per_GPa": 4.7, "kinetic_energy_and_motion": "O 86%"}, {"frequency_cm-1": 255, "symmetry": "B", "allowed_in": "Raman and infrared", "gruneisen_parameter": 1.59, "slope_cm-1_per_GPa": 10.6, "kinetic_energy_and_motion": "O 80%; shifts HCO₂ groups"}, {"frequency_cm-1": 263, "symmetry": "A", "allowed_in": "Raman and infrared", "gruneisen_parameter": 1.59, "slope_cm-1_per_GPa": 10.9, "kinetic_energy_and_motion": "O 67%; stretches Ho–O"}, {"frequency_cm-1": 269, "symmetry": "B", "allowed_in": "Raman and infrared", "gruneisen_parameter": 0.97, "slope_cm-1_per_GPa": 6.8, "kinetic_energy_and_motion": "O 75%, C 16%; turns HCO₂ groups"}, {"frequency_cm-1": 278, "symmetry": "A", "allowed_in": "Raman and infrared", "gruneisen_parameter": 0.75, "slope_cm-1_per_GPa": 5.4, "kinetic_energy_and_motion": "O 84%"}, {"frequency_cm-1": 286, "symmetry": "B", "allowed_in": "Raman and infrared", "gruneisen_parameter": 1.39, "slope_cm-1_per_GPa": 10.4, "kinetic_energy_and_motion": "O 83%; stretches Ho–O"}, {"frequency_cm-1": 630, "symmetry": "B", "allowed_in": "Raman and infrared", "gruneisen_parameter": 0.07, "slope_cm-1_per_GPa": 1.2, "kinetic_energy_and_motion": "H 60%, O 19%; bends CH₃ON groups"}, {"frequency_cm-1": 632, "symmetry": "B", "allowed_in": "Raman and infrared", "gruneisen_parameter": 0.09, "slope_cm-1_per_GPa": 1.5, "kinetic_energy_and_motion": "H 53%, O 20%; bends CH₃ON groups"}, {"frequency_cm-1": 632, "symmetry": "A", "allowed_in": "Raman and infrared", "gruneisen_parameter": 0.08, "slope_cm-1_per_GPa": 1.3, "kinetic_energy_and_motion": "O 37%, H 29%, C 21%; bends CH₃ON groups"}, {"frequency_cm-1": 679, "symmetry": "A", "allowed_in": "Raman and infrared", "gruneisen_parameter": 0.07, "slope_cm-1_per_GPa": 1.2, "kinetic_energy_and_motion": "H 84%; bends CH₃ON groups"}, {"frequency_cm-1": 769, "symmetry": "A", "allowed_in": "Raman and infrared", "gruneisen_parameter": 0.17, "slope_cm-1_per_GPa": 3.4, "kinetic_energy_and_motion": "O 49%, H 29%, C 21%; bends HCO₂ groups"}, {"frequency_cm-1": 783, "symmetry": "B", "allowed_in": "Raman and infrared", "gruneisen_parameter": 0.18, "slope_cm-1_per_GPa": 3.7, "kinetic_energy_and_motion": "O 45%, H 34%, C 20%; bends HCO₂ groups"}, {"frequency_cm-1": 797, "symmetry": "A", "allowed_in": "Raman and infrared", "gruneisen_parameter": 0.26, "slope_cm-1_per_GPa": 5.4, "kinetic_energy_and_motion": "O 71%, C 24%; bends HCO₂ groups"}, {"frequency_cm-1": 832, "symmetry": "B", "allowed_in": "Raman and infrared", "gruneisen_parameter": 0.37, "slope_cm-1_per_GPa": 8.1, "kinetic_energy_and_motion": "H 51%, O 30%, C 17%; bends CH₃ON groups"}, {"frequency_cm-1": 834, "symmetry": "A", "allowed_in": "Raman and infrared", "gruneisen_parameter": 0.26, "slope_cm-1_per_GPa": 5.7, "kinetic_energy_and_motion": "H 54%, O 28%, C 16%; bends CH₃ON groups"}, {"frequency_cm-1": 1049, "symmetry": "B", "allowed_in": "Raman and infrared", "gruneisen_parameter": 0.04, "slope_cm-1_per_GPa": 1.2, "kinetic_energy_and_motion": "H 69%, C 28%; bends CH₃ON groups"}, {"frequency_cm-1": 1057, "symmetry": "B", "allowed_in": "Raman and infrared", "gruneisen_parameter": 0.01, "slope_cm-1_per_GPa": 0.4, "kinetic_energy_and_motion": "H 54%, C 39%; bends HCO₂ groups"}, {"frequency_cm-1": 1058, "symmetry": "A", "allowed_in": "Raman and infrared", "gruneisen_parameter": 0.03, "slope_cm-1_per_GPa": 0.7, "kinetic_energy_and_motion": "H 68%, C 28%; bends CH₃ON groups"}, {"frequency_cm-1": 1066, "symmetry": "B", "allowed_in": "Raman and infrared", "gruneisen_parameter": 0.02, "slope_cm-1_per_GPa": 0.5, "kinetic_energy_and_motion": "H 55%, C 38%; bends HCO₂ groups"}, {"frequency_cm-1": 1067, "symmetry": "A", "allowed_in": "Raman and infrared", "gruneisen_parameter": 0.04, "slope_cm-1_per_GPa": 1.0, "kinetic_energy_and_motion": "H 57%, C 37%; bends HCO₂ groups"}, {"frequency_cm-1": 1139, "symmetry": "B", "allowed_in": "Raman and infrared", "gruneisen_parameter": 0.02, "slope_cm-1_per_GPa": 0.7, "kinetic_energy_and_motion": "H 60%, N 24%, O 16%; bends CH₃ON groups"}, {"frequency_cm-1": 1146, "symmetry": "A", "allowed_in": "Raman and infrared", "gruneisen_parameter": 0.03, "slope_cm-1_per_GPa": 1.1, "kinetic_energy_and_motion": "H 60%, N 23%, O 16%; bends CH₃ON groups"}, {"frequency_cm-1": 1371, "symmetry": "B", "allowed_in": "Raman and infrared", "gruneisen_parameter": 0.14, "slope_cm-1_per_GPa": 5.0, "kinetic_energy_and_motion": "H 42%, C 33%, N 22%"}, {"frequency_cm-1": 1371, "symmetry": "A", "allowed_in": "Raman and infrared", "gruneisen_parameter": 0.15, "slope_cm-1_per_GPa": 5.3, "kinetic_energy_and_motion": "O 46%, C 34%, H 19%; stretches C–O"}, {"frequency_cm-1": 1380, "symmetry": "A", "allowed_in": "Raman and infrared", "gruneisen_parameter": 0.15, "slope_cm-1_per_GPa": 5.3, "kinetic_energy_and_motion": "O 44%, C 34%, H 20%; stretches C–O symmetrically"}, {"frequency_cm-1": 1387, "symmetry": "B", "allowed_in": "Raman and infrared", "gruneisen_parameter": 0.17, "slope_cm-1_per_GPa": 6.1, "kinetic_energy_and_motion": "O 41%, H 30%, C 28%; stretches C–O"}, {"frequency_cm-1": 1390, "symmetry": "A", "allowed_in": "Raman and infrared", "gruneisen_parameter": 0.13, "slope_cm-1_per_GPa": 4.7, "kinetic_energy_and_motion": "H 36%, C 35%"}, {"frequency_cm-1": 1392, "symmetry": "B", "allowed_in": "Raman and infrared", "gruneisen_parameter": 0.02, "slope_cm-1_per_GPa": 0.7, "kinetic_energy_and_motion": "H 65%, O 23%"}, {"frequency_cm-1": 1395, "symmetry": "A", "allowed_in": "Raman and infrared", "gruneisen_parameter": 0.1, "slope_cm-1_per_GPa": 3.8, "kinetic_energy_and_motion": "H 53%, O 25%, C 18%"}, {"frequency_cm-1": 1402, "symmetry": "B", "allowed_in": "Raman and infrared", "gruneisen_parameter": 0.06, "slope_cm-1_per_GPa": 2.2, "kinetic_energy_and_motion": "H 65%, O 21%"}, {"frequency_cm-1": 1411, "symmetry": "A", "allowed_in": "Raman and infrared", "gruneisen_parameter": 0.02, "slope_cm-1_per_GPa": 0.6, "kinetic_energy_and_motion": "H 75%, O 16%; bends CH₃ON groups"}, {"frequency_cm-1": 1421, "symmetry": "B", "allowed_in": "Raman and infrared", "gruneisen_parameter": 0.05, "slope_cm-1_per_GPa": 1.9, "kinetic_energy_and_motion": "H 83%; bends HCO₂ groups"}, {"frequency_cm-1": 1562, "symmetry": "B", "allowed_in": "Raman and infrared", "gruneisen_parameter": -0.02, "slope_cm-1_per_GPa": -0.8, "kinetic_energy_and_motion": "C 48%, H 32%, O 16%; stretches C–O antisymmetrically"}, {"frequency_cm-1": 1600, "symmetry": "A", "allowed_in": "Raman and infrared", "gruneisen_parameter": 0.08, "slope_cm-1_per_GPa": 3.3, "kinetic_energy_and_motion": "C 54%, H 24%, O 20%; stretches C–O antisymmetrically"}, {"frequency_cm-1": 1612, "symmetry": "A", "allowed_in": "Raman and infrared", "gruneisen_parameter": -0.04, "slope_cm-1_per_GPa": -1.6, "kinetic_energy_and_motion": "H 60%, C 21%; bends CH₃ON groups"}, {"frequency_cm-1": 1616, "symmetry": "B", "allowed_in": "Raman and infrared", "gruneisen_parameter": 0.05, "slope_cm-1_per_GPa": 2.0, "kinetic_energy_and_motion": "C 50%, H 30%, O 18%; stretches C–O antisymmetrically"}, {"frequency_cm-1": 1625, "symmetry": "B", "allowed_in": "Raman and infrared", "gruneisen_parameter": 0.1, "slope_cm-1_per_GPa": 4.0, "kinetic_energy_and_motion": "C 54%, H 23%, O 21%; stretches C–O antisymmetrically"}, {"frequency_cm-1": 1708, "symmetry": "A", "allowed_in": "Raman and infrared", "gruneisen_parameter": 0.03, "slope_cm-1_per_GPa": 1.4, "kinetic_energy_and_motion": "C 61%; stretches C–O"}, {"frequency_cm-1": 1728, "symmetry": "B", "allowed_in": "Raman and infrared", "gruneisen_parameter": 0.07, "slope_cm-1_per_GPa": 3.1, "kinetic_energy_and_motion": "C 53%, H 21%"}, {"frequency_cm-1": 2972, "symmetry": "A", "allowed_in": "Raman and infrared", "gruneisen_parameter": 0.1, "slope_cm-1_per_GPa": 7.6, "kinetic_energy_and_motion": "H 93%; stretches C–H"}, {"frequency_cm-1": 2974, "symmetry": "B", "allowed_in": "Raman and infrared", "gruneisen_parameter": 0.1, "slope_cm-1_per_GPa": 7.5, "kinetic_energy_and_motion": "H 92%; stretches C–H"}, {"frequency_cm-1": 3041, "symmetry": "B", "allowed_in": "Raman and infrared", "gruneisen_parameter": 0.06, "slope_cm-1_per_GPa": 4.9, "kinetic_energy_and_motion": "H 92%; stretches C–H"}, {"frequency_cm-1": 3044, "symmetry": "A", "allowed_in": "Raman and infrared", "gruneisen_parameter": 0.06, "slope_cm-1_per_GPa": 4.6, "kinetic_energy_and_motion": "H 92%; stretches C–H"}, {"frequency_cm-1": 3105, "symmetry": "A", "allowed_in": "Raman and infrared", "gruneisen_parameter": 0.11, "slope_cm-1_per_GPa": 8.9, "kinetic_energy_and_motion": "H 92%; stretches C–H"}, {"frequency_cm-1": 3371, "symmetry": "B", "allowed_in": "Raman and infrared", "gruneisen_parameter": -0.06, "slope_cm-1_per_GPa": -4.9, "kinetic_energy_and_motion": "H 95%; stretches N–H"}, {"frequency_cm-1": 3372, "symmetry": "A", "allowed_in": "Raman and infrared", "gruneisen_parameter": -0.06, "slope_cm-1_per_GPa": -5.3, "kinetic_energy_and_motion": "H 95%; stretches N–H"}, {"frequency_cm-1": 3544, "symmetry": "B", "allowed_in": "Raman and infrared", "gruneisen_parameter": 0.05, "slope_cm-1_per_GPa": 4.6, "kinetic_energy_and_motion": "H 91%; stretches N–H antisymmetrically"}, {"frequency_cm-1": 3548, "symmetry": "A", "allowed_in": "Raman and infrared", "gruneisen_parameter": 0.06, "slope_cm-1_per_GPa": 5.3, "kinetic_energy_and_motion": "H 91%; stretches N–H antisymmetrically"}], "bulk_modulus_GPa": 38, "percent_change_of_axes_for_1_percent_of_volume": {"a": 0.13, "b": 0.6, "c": 0.24}}, "ground_state": {"method": "r²SCAN", "program": "our DFT code", "energy_above_hull_meV_per_atom": 121, "magnetic_order_without_4f_moments": "none"}, "notes_on_the_results": {"notes": ["The lines at 102, 126 and 139 cm⁻¹ move too unevenly on the two sides to have a single slope. Squeezing and stretching give Grüneisen parameters of 2.80 and −1.75 at 102 cm⁻¹; 1.81 and 0.25 at 126 cm⁻¹; 2.67 and 1.01 at 139 cm⁻¹. Any other figure for such a line is the mean of the two sides', and counts as no value.", "A separate calculation of its harmonic spectrum, by frozen waves, found no imaginary mode at its own wavevectors.", "The remaining notes are on the crystal's structure and ground state.", "Another structure of this formula, one from the Materials Project in space group C222_1, lies 7 meV per atom below the crystal."]}, "run_times": {"this_property": ["Our DFT code, r²SCAN relaxation in a fixed cell, 9 runs (25 atoms, 180 k-points): from 24 s (6 steps) to 66 s (4 steps) on 16 vCPUs, summing to 5.8 min.", "Our DFT code, r²SCAN DFPT Γ-point phonons with their ground state, 3 runs (25 atoms, 48 k-points): 7.2 to 16 min each on 16 vCPUs, summing to 38 min.", "Together these used 12 vCPU-hours."]}}